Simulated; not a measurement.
{"formula": "AcCoIrO6", "space_group": "P312", "property": "electric field gradients and quadrupole couplings", "method": {"name": "r²SCAN+U (U = 2.3 eV on Co)", "program": "dft", "known_error": "These runs use the DFT code's usual PAW data, as the ground state did."}, "notes": ["The gradients are for atoms at rest. Vzz is the tensor's principal value of largest size. A coupling is the size of eQVzz/h, for the isotope's tabulated quadrupole moment Q (Stone, IAEA, INDC(NDS)-0833, 2021).", "Spin–orbit coupling is left out, which can move the gradients at and beside Ir. In our tests it moved some heavy elements' by next to nothing, and Bi's in Bi₂Se₃ by over half.", "We haven't compared a gradient at Ac with measurement, so the known error doesn't cover it.", "The gradients are those of the magnetic state, whose order, uneven filling of the orbitals or slight distortion can give a site a gradient or an asymmetry that the structure's symmetry forbids. Where it makes a site's atoms differ, the largest is given. An NQR line leaves out the hyperfine field of that order, which would split it.", "The gradient at Ir depends on how its open d shell is filled, which spin–orbit coupling, left out here, can change. In our tests on four salts of Fe with nearly degenerate d orbitals, the splittings were mostly 1.6 to 3 times too large.", "The remaining notes are on the crystal's structure and ground state.", "The magnetic orders were compared without spin–orbit coupling, which is strong on Ir, and can change which is lowest.", "r²SCAN+U can choose the wrong magnetic order, or give one to a crystal that really has none."], "caution": "Some of these results are doubtful; see the notes after them.", "values": {"sites": {"Co": {"Vzz_1e21_V_per_m2": 0.23, "asymmetry": 0.0, "isotope": "59Co", "quadrupole_coupling_size_MHz": 2.31, "highest_NQR_line_MHz": 0.496}, "Ac": {"Vzz_1e21_V_per_m2": -32.1, "asymmetry": 0.0}, "Ir": {"Vzz_1e21_V_per_m2": 9.94, "asymmetry": 0.0, "Vzz_axis": "along c", "isotope": "191Ir", "quadrupole_coupling_size_MHz": 196, "highest_NQR_line_MHz": 98.0}, "O": {"Vzz_1e21_V_per_m2": 5.63, "asymmetry": 0.9, "isotope": "17O", "quadrupole_coupling_size_MHz": 3.49, "highest_NQR_line_MHz": 0.938}}}, "structure": {"cell": {"a": 5.078, "c": 5.385}, "sites": [["Co", "1a", 0, 0, 0], ["Ac", "1d", "1/3", "2/3", 0.5], ["Ir", "1e", "2/3", "1/3", 0], ["O", "6l", 0.3295, 0.0401, 0.8027]], "relaxed_in": "r²SCAN+U (U = 2.3 eV on Co)", "starting_structure": "a calculated one from the Alexandria database"}, "ground_state": {"method": "r²SCAN+U", "program": "dft", "energy_above_hull_meV_per_atom": 1, "magnetic_order": "antiferromagnetic"}, "notes_on_the_results": {"notes": ["By Löwdin's projections in the DFT code, Ir's d orbitals hold 6.57 electrons, and dxy + dx²−y² − (dxz + dyz)/2 − dz² is +0.03, with z along the axis of Vzz. These counts move charge from anions to cations, so they compare only between sites with like neighbours, and to about 0.03 electron. A positive imbalance makes Vzz more positive, but uneven p orbitals, which aren't counted, often outweigh it.", "The gradient at Ir is less sure than the known error says.", "Where the asymmetry is near 1, Vzz's sign and axis say little.", "The remaining notes are on the crystal's structure and ground state.", "The crystal has moments on Ir, which has no U, and in our tests on such compounds the gap in r²SCAN+U was typically a third of HSE06's."]}, "run_times": {"this_property": ["r²SCAN+U single point with electric field gradients (18 atoms, 256 k-points, spin-polarised): 56 s on 4 vCPUs (Intel Xeon).", "r²SCAN+U single point (18 atoms, 256 k-points, spin-polarised): 51 s on 16 vCPUs (Intel Xeon).", "Together these used 17 vCPU-minutes."]}}